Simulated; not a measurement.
{"step": "SiCl3N(CH3)2* → SiCl2N(CH3)2* + Cl*", "face": "PtSi(011)", "about": "Part of a network of reactions for the thermal atomic layer deposition of PtSi on itself. The slab was cut from the crystal at rev-vdW-DF2's lattice (a = 5.657, b = 3.626, c = 5.967 Å), and is 8.2 Å thick, with its lowest 50% of atoms held and Si outermost. In rev-vdW-DF2 it had the lowest surface energy of 37 endings of 9 low-index faces that aren't polar, each in its smallest cell, at chemical potentials midway between those of the film's equilibria with its two neighbouring solids. In rev-vdW-DF2's tests of this slab with Cl, CO and an adatom, a finer k-mesh than the energies' moved an energy of adsorption by up to 0.02 eV (1.4%), and more held layers by 0.11 eV (9.7%), where the percentages are of those energies' mean size.", "method": "Plane-wave PAW DFT in our DFT code. rev-vdW-DF2 made the structures and vibrations, from starts that learned potentials proposed, and r²SCAN+rVV10, optB88-vdW and RPBE are single points on those structures. optB88-vdW is close kin to rev-vdW-DF2, so their agreement shows little, and RPBE has no dispersion, so it binds large fragments too weakly. A star marks what is adsorbed. Each fragment is alone in its cell on a clean face, where a film that grows is crowded and rough. Energies are electronic, with no zero-point energy unless they say so. The slab is Pt48Si48, with its lowest 48 atoms held, in a cell of 1.58 nm² by 25 Å, with a dipole correction. Its k-mesh is 2×2 shifted for structures and 2×2 shifted for energies, which are extrapolated from a Gaussian smearing of 0.2 eV. Each energy had a search for lower electronic states. rev-vdW-DF2's also tested for a magnet, and the other methods have spin only where it found one. Wavenumbers are with the slab held still, so by the reduced mass the stretch of a bond to one of its atoms is too low, by up to about half where that atom is much the lighter. Reactants and products are each at their lowest found, and apart, from runs that aren't among those timed here. For a metal complex that any cycle doses, a whole silane, H2, O2, O3 and N2O, that is only among the forms in which it lands from the gas. Free molecules and solids were relaxed in rev-vdW-DF2 too, in cells and meshes of their own, and each method has one cutoff for them and the slab. Atoms count as bonded within 1.22 times the sum of their covalent radii plus 0.1 Å, and hollows of different stacking aren't told apart.", "search": "The learned potential PET-MAD began 18 scans and 40 guesses with the bonds half made, and refined the lowest, which it also tried at 24 other places. Another learned potential climbed from 32 copies of the lowest tops. DFT tried 2 of the lowest paths, and a lower one may exist. Moves between sites and conformers are taken to be faster than the step. One calculator jumped between all these structures, which is the likely cause of any warning on its trajectory's energy.", "known_errors": ["Against 15 barriers of small molecules on Ru, Rh, Ir and NiAl, derived from measurements (three are those of functionals that match molecular beams, one of them RPBE), the mean absolute error was 0.41 eV (46% of the mean size) in rev-vdW-DF2, 0.50 (55%) in r²SCAN+rVV10, 0.35 (39%) in optB88-vdW and 0.16 (18%) in RPBE. On average rev-vdW-DF2 put the 7 from the gas 0.56 eV (77%) too low, the 5 splittings on the surface 0.29 eV (31%) too low and the 3 recombinations 0.28 eV (22%) too high. In rev-vdW-DF2, 29 differences between them of over 0.2 eV (0.87 on average) were 58% off, and 86% had the right sign. So rev-vdW-DF2 missed our pass mark (0.2 eV and 25%, with differences under 50% off and 85% right in sign). RPBE met it. Trends between faces are barely tested. No measured case had a halogen, a precursor or a large ligand, or was on Mo or a silicide.", "A random 162 steps were searched again on PET-MAD alone, about three times as hard and from another seed. In rev-vdW-DF2 its top was over 0.1 eV lower (about 14% of a typical barrier) in 24, and that much higher in 11. Only 10 of the lower ones were converged saddles that lead to the products, and those were at most 0.5 eV lower.", "As a test of the program alone, VASP made r²SCAN+rVV10 single points on the same structures for 1099 steps of smaller fragments without spin. Its barriers differed from our DFT code's by a mean 0.004 eV (0.6% of their mean size), and by at most 0.03."], "outcome": "The top is a saddle that was converged on DFT's forces, with a negative curvature along its mode. DFT relaxations from its two sides gave the structures before and after it. Those could stop at 0.05 eV/Å, so either may be a shelf and no true minimum.", "top_above_the_reactants_eV": {"rev-vdW-DF2": 0.55, "r²SCAN+rVV10": 0.58, "optB88-vdW": 0.64, "RPBE": 0.7, "range": "0.15 eV, 24% of their mean size (0.09 eV without RPBE)"}, "top_above_the_free_molecule_eV": {"rev-vdW-DF2": -0.35, "r²SCAN+rVV10": -0.55, "optB88-vdW": -0.36, "RPBE": 1.12, "range": "1.67 eV, 281% of their mean size (0.20 eV without RPBE)", "signs": "differ, but only by RPBE's"}, "reaction_energy_eV": {"rev-vdW-DF2": -1.48, "r²SCAN+rVV10": -1.68, "optB88-vdW": -1.42, "RPBE": -1.52, "range": "0.26 eV, 17% of their mean size (0.26 eV without RPBE)", "signs": "agree"}, "rates": {"about": "By transition-state theory, at kT/h over the highest in free energy of the top and the two sides, with no tunnelling, diffusion or count of equivalent paths. Where two fragments meet, a constant is per site, and is to be multiplied by both coverages. The adsorbate's atoms vibrate harmonically on a rigid slab, with imaginary modes and those under 50 cm⁻¹ raised to that, which understates the entropy of what is loosely bound.", "°C": [200, 300, 400], "forward": {"rev-vdW-DF2_zero_point_change_to_the_top_eV": -0.03, "rev-vdW-DF2_prefactor_over_the_top_at_300_°C_per_s": "3.1e+12", "log10_rate_constant_per_s": {"rev-vdW-DF2": [6.8, 7.8, 8.6], "r²SCAN+rVV10": [6.6, 7.6, 8.4], "optB88-vdW": [5.9, 7.1, 7.9], "RPBE": [5.3, 6.5, 7.5], "range": [1.5, 1.3, 1.1], "range_without_RPBE": [0.9, 0.7, 0.7]}}, "backward": {"rev-vdW-DF2_zero_point_change_to_the_top_eV": -0.01, "rev-vdW-DF2_prefactor_over_the_top_at_300_°C_per_s": "3.8e+12", "log10_rate_constant_per_s": {"rev-vdW-DF2": [-8.9, -5.2, -2.5], "r²SCAN+rVV10": [-11.3, -7.1, -4.2], "optB88-vdW": [-9.2, -5.4, -2.7], "RPBE": [-11.0, -6.9, -4.0], "range": [2.4, 1.9, 1.7], "range_without_RPBE": [2.4, 1.9, 1.7]}}, "from_the_gas": {"about": "Of an ideal gas that is trapped at every collision, and then either leaves or takes this step, on 15 sites a nm².", "collisions_per_site_and_s_at_10_Pa": [6000.0, 5500.0, 5100.0], "log10_chance_per_collision": {"rev-vdW-DF2": [-3.2, -3.6, -3.9], "r²SCAN+rVV10": [-1.1, -1.9, -2.4], "optB88-vdW": [-3.1, -3.6, -3.9], "RPBE": [-18.9, -16.6, -14.9], "range": [17.8, 14.7, 12.5], "range_without_RPBE": [2.1, 1.7, 1.5]}}}, "in_rev-vdW-DF2": {"apart": {"SiCl3N(CH3)2*": "N to 1 Si", "SiCl2N(CH3)2*": "N to 1 Si; Si to 1 Si", "Cl*": "Cl to 1 Si"}, "along_the_path": {"before": {"eV_against_the_top_on_the_structures_mesh": -0.55, "parting_Si10–Cl12_Å": 2.02, "bonded": "N to 1 Si"}, "top": {"eV_against_the_top_on_the_structures_mesh": 0.0, "parting_Si10–Cl12_Å": 2.15, "bonded": "N to 1 Si; Cl to 1 Si"}, "after": {"eV_against_the_top_on_the_structures_mesh": -1.63, "parting_Si10–Cl12_Å": 3.76, "bonded": "N to 1 Si; Si to 1 Pt and 1 Si; Cl to 1 Si"}}, "at_the_top": {"bonds_to_the_slab_Å": {"N5–Si(s)": [1.96], "Cl12–Si(s)": [2.53]}, "own_bonds_Å": {"C1–N5": 1.5, "N5–C6": 1.5, "N5–Si10": 1.87, "Si10–Cl11": 2.04, "Si10–Cl12": 2.15, "Si10–Cl13": 2.11}, "bader_charge_e": -0.24, "bader_charges_e": {"C1": 0.24, "N5": -1.53, "C6": 0.24, "Si10": 2.62, "Cl11": -0.72, "Cl12": -0.68, "Cl13": -0.72}, "work_function_eV": {"clean": 5.07, "with_it": 4.42}, "largest_move_of_a_slab_atom_Å": 0.25, "wavenumbers_cm-1": "116i 30 46 58 82 94 111 140 196 224 232 243 257 279 288 297 393 431 504 553 590 828 960 1073 1082 1149 1194 1379 1406 1416 1424 1438 1445 2940 2943 3021 3025 3049 3052", "structure_Å": "C1 0.00 0.00 2.47; H2 -1.01 -0.10 2.04; H3 -0.06 0.15 3.56; H4 0.58 -0.90 2.24; N5 0.65 1.20 1.83; C6 -0.15 2.42 2.20; H7 -0.21 2.50 3.30; H8 -1.15 2.31 1.77; H9 0.32 3.31 1.77; Si10 2.44 1.29 2.37; Cl11 3.54 -0.43 2.36; Cl12 3.39 3.22 2.26; Cl13 2.11 1.48 4.44; Si(s) 0.73 0.99 -0.12; Si(s) 3.22 3.55 -0.25"}}, "notes": ["SiCl3N(CH3)2* is taken as it lands from the gas, with no full bond from its Si to the slab. A form with one may be much lower, and may be the one in which it lands on another face.", "In RPBE the reactant lies above the free molecule at this structure, so that method's rates here mean little."], "run_times": ["a search for a fragment's poses with the learned potential PET-MAD (109 atoms): 815 s on 16 vCPUs (AMD EPYC).", "a search for a step's saddles with the learned potential PET-MAD (109 atoms): 1,397 s on 16 vCPUs (Intel Xeon).", "rev-vdW-DF2 search for a saddle and its ends in our DFT code, with the learned potential PET-MAD choosing the steps (109 atoms): 923 s on 16 vCPUs (AMD EPYC).", "rev-vdW-DF2 relaxation of a slab in our DFT code (96 atoms): 43 s on 16 vCPUs (AMD EPYC).", "rev-vdW-DF2 single point on a slab in our DFT code, with a search for lower electronic states, 3 runs (96 to 109 atoms): 25 to 330 s each on 16 vCPUs (AMD EPYC).", "r²SCAN+rVV10 single point on a slab in our DFT code, with a search for lower electronic states, 2 runs (96 to 109 atoms): 137 to 236 s each on 16 vCPUs (AMD EPYC, Intel Xeon).", "optB88-vdW single point on a slab in our DFT code, with a search for lower electronic states, 2 runs (96 to 109 atoms): 42 to 86 s each on 16 vCPUs (AMD EPYC, Intel Xeon).", "RPBE single point on a slab in our DFT code, with a search for lower electronic states, 2 runs (96 to 109 atoms): 25 to 48 s each on 16 vCPUs (AMD EPYC, Intel Xeon).", "searches for saddles and their ends with a learned potential, and not DFT (109 atoms): 13 s on one shared H100.", "rev-vdW-DF2 force constants of an adsorbate by finite differences in our DFT code, 3 runs (109 atoms): 631 to 798 s each on 16 vCPUs (AMD EPYC, Intel Xeon)."]}